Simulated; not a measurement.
{"formula": "NiSc2SnO6", "space_group": "R3", "property": "relaxed structure and formation energy", "method": {"name": "r²SCAN+U (U = 2.4 eV on Ni)", "program": "dft", "known_error": "On oxides and halides with a U in our tests, it missed measured formation enthalpies by 0.03 eV per atom and volumes by 1% on average. Its competing phases and elements may have used one too. Put on one zero, their energies agreed within 0.13 meV per atom in nine of ten, but about one magnetic run in fifty ended in another state."}, "notes": ["A learned potential took the relaxation's first steps, and DFT finished it. No distortion of lower symmetry was looked for, except any that an order of spins or orbitals brings, so the crystal may be unstable against one.", "The values with spin–orbit coupling rest on a further run, with no atom moved and the spins started along c. All the others leave it out.", "The hull is built from a list of measured and predicted phases of these elements, in the same method. Most of those were relaxed by a learned potential and then loosely by DFT, which in a few left the potential's cell as it was.", "The energies of the metals with a U, and of O₂, F₂ and Cl₂, each have a shift that is fitted to measured formation enthalpies.", "A label such as Sc1 counts that element's sites, in the structure's order.", "Our list of phases has no other structure of this formula, so none was compared.", "Its gap is called direct or indirect in the zone of the magnetic cell, which is twice as large as the crystal's primitive cell and folds its bands.", "In our tests on oxides of divalent Mn or Ni, the gap in r²SCAN with a U was mostly too narrow, by up to 1.8 eV.", "r²SCAN+U can choose the wrong magnetic order, or give one to a crystal that really has none."], "structure": {"cell": {"a": 5.283, "c": 14.205}, "sites": [["Ni", "3a", 0, 0, 0], ["Sc", "3a", 0, 0, 0.2093], ["Sc", "3a", 0, 0, 0.7071], ["Sn", "3a", 0, 0, 0.4995], ["O", "9b", 0.0036, 0.7041, 0.6002], ["O", "9b", 0.0086, 0.3076, 0.1015]], "relaxed_in": "r²SCAN+U (U = 2.4 eV on Ni)", "before_relaxation": {"source": "a calculated one from the Alexandria database", "space_group": "R3", "cell": {"a": 5.334, "c": 14.351}, "sites": [["Ni", "3a", 0, 0, 0], ["Sc", "3a", 0, 0, 0.2099], ["Sc", "3a", 0, 0, 0.7074], ["Sn", "3a", 0, 0, 0.4997], ["O", "9b", 0.0018, 0.7026, 0.6011], ["O", "9b", 0.0063, 0.3058, 0.102]]}}, "values": {"formation_energy_eV_per_atom": -2.751, "energy_above_hull_meV_per_atom": 59, "band_gap_eV": 3.87, "gap_is_direct": false, "least_direct_gap_eV": 3.92, "density_g_per_cm3": 5.27, "volume_Å3_per_atom": 11.44, "magnetic_order": "antiferromagnetic", "kind_of_order_is_decided_in_this_method": true, "net_moment_μB_per_formula_unit": 0.0, "formation_energy_with_spin_orbit_eV_per_atom": -2.748, "band_gap_with_spin_orbit_eV": 3.87, "dimensions_of_bonding": 3, "is_polar": true, "nearest_neighbours_Å": {"Sn–O": 2.03, "Sc–O": 2.05, "Ni–O": 2.08}, "neighbours": {"Ni": "6 O (3 at 2.08 and 3 at 2.16 Å) [NiO₆ octahedron, angles 80 to 101°]", "Sc1": "6 O (3 at 2.05 and 3 at 2.22 Å) [ScO₆ octahedron, angles 78 to 105°]", "Sc2": "6 O (3 at 2.07 and 3 at 2.19 Å) [ScO₆ octahedron, angles 77 to 104°]", "Sn": "6 O (3 at 2.03 and 3 at 2.13 Å) [SnO₆ octahedron, angles 80 to 101°]", "O1": "2 Sc at 2.05 and 2.19 Å, 1 Ni at 2.08 Å and 1 Sn at 2.13 Å", "O2": "1 Sn at 2.03 Å, 2 Sc at 2.07 and 2.22 Å and 1 Ni at 2.16 Å"}, "shortest_distances_of_other_pairs_Å": {"Sc–Sn": 2.95, "Ni–Sc": 2.97, "Sc–Sc": 3.84, "Ni–Sn": 3.86}, "lowest_mixture_of_other_formulas": [{"formula": "Sc2O3", "space_group": "Ia-3", "share_of_atoms": 0.5, "formation_energy_eV_per_atom": -3.946, "structure_is_from": "the Materials Project"}, {"formula": "SnO2", "space_group": "P4_2/mnm", "share_of_atoms": 0.3, "formation_energy_eV_per_atom": -1.968, "structure_is_from": "the Materials Project"}, {"formula": "NiO", "space_group": "Fm-3m", "share_of_atoms": 0.2, "formation_energy_eV_per_atom": -1.234, "structure_is_from": "the Materials Project"}], "energy_above_that_mixture_meV_per_atom": 59}, "notes_on_the_results": {"notes": ["Through its 6 O, Ni shares a face with 1 Sc, edges with 3 Sc, and corners with 3 Sc and 6 Sn. Through its 6 O, Sc1 shares a face with 1 Ni, edges with 3 Sn, and corners with 3 Ni and 6 Sc (Sc–O–Sc 130°). Through its 6 O, Sc2 shares a face with 1 Sn, edges with 3 Ni, and corners with 6 Sc (Sc–O–Sc 130°) and 3 Sn. Through its 6 O, Sn shares a face with 1 Sc, edges with 3 Sc, and corners with 6 Ni and 3 Sc.", "The formation energy is relative to Ni's fitted energy, hcp Sc (ferromagnetic in r²SCAN, unlike the real metal; the moments lower that metal by about 40 meV per Sc atom), grey Sn and O₂'s fitted energy.", "Occupations of the d shells' natural orbitals, out of 1 for each spin, with U = 2.4 eV on Ni: Ni, majority 1.00 × 3, 0.99 × 2 and minority 0.99 × 3, 0.13 × 2."]}, "run_times": {"relaxation_and_ground_state": ["The learned potential PET-OMat, first guess at the structure, which DFT may not use (10 atoms): 11 s on 4 vCPUs (AMD EPYC).", "r²SCAN+U single point, 7 runs: from 6 s (10 atoms, 4×4×4 k-mesh, light settings) to 23 s (10 atoms, 7×7×7 k-mesh, spin-polarised) on 4 vCPUs (AMD EPYC), summing to 1.7 min.", "r²SCAN+U single point, 2 runs (spin-polarised): 14 s (20 atoms, 196 k-points) and 14 s (10 atoms, 392 k-points) on 16 vCPUs (AMD EPYC).", "r²SCAN+U relaxation (10 atoms, 98 k-points, spin-polarised, 5 steps): 16 s on 16 vCPUs (AMD EPYC).", "r²SCAN+U single point with band energies, 3 runs (20 atoms, 196 k-points, spin-polarised): from 20 s (bands at 47 k-points) to 23 s (bands at 18 k-points) on 16 vCPUs (AMD EPYC), summing to 64 s.", "r²SCAN+U single point with band energies (20 atoms, 32 k-points, bands at 9 k-points, spin-polarised): 25 s on 4 vCPUs (AMD EPYC).", "r²SCAN+U+SOC single point with band energies (20 atoms, 32 k-points, bands at 9 k-points): 52 s on 16 vCPUs (AMD EPYC).", "Together these used 52 vCPU-minutes."]}}